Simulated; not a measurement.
{"property": "XPS core-level shifts at a defect", "host": "monoclinic ZrO₂", "formula": "ZrO2", "space_group": "P2_1/c", "defect": "N on a site of O next to Ti on a site of Zr", "symbol": "N_O–Ti_Zr(-1)", "charge": -1, "series": ["Core-level shifts of N in monoclinic ZrO₂", "Core-level shifts of Ti in monoclinic ZrO₂", "Core-level shifts of the host's atoms around a guest on a site of O next to Ti on a site of Zr in monoclinic ZrO₂"], "method": "Every value is calculated by DFT, and not measured, in the plane-wave PAW program VASP 6.6.1. The cell has 144 sites, on a lattice from r²SCAN in our DFT code, with one mean-value k-point, a cutoff of 410 eV and the PAW files N, O, Ti_sv and Zr_sv. The start is the lowest state of this charge in an earlier search of many sites, shapes and spins, in r²SCAN and HSE06. Its relaxation is in the meta-GGA r²SCAN, as a closed shell. That state's bonds, charges and core levels are used to choose at most three atoms, within 5.5 Å of the defect. On that structure, r²SCAN, the screened hybrid HSE06 and the GGA PBEsol give each one's binding energy as the difference of two total energies (ΔSCF), without and with a whole core hole. Its electron leaves the cell, the valence electrons relax, and the atoms and the other core electrons are held. The hole has no spin, and there is no spin–orbit coupling. Such an energy holds a constant of the PAW file, so only its shift is given, from a reference in the same supercell. Our own code aligns each cell with the perfect one by its far atoms' core levels, and takes out the potential of a charged defect's images, as Kumagai and Oba's point charges (Phys. Rev. B 89, 195205) in the crystal's calculated static permittivity. Bader charges are from critic2, with the smooth valence density summed in the whole density's basins, so they can differ from all-electron ones. The warm-ups start from neutral atoms' density, which in a charged cell draws a harmless warning from VASP's mixer (BRMIX).", "definitions": "A positive shift is to a higher binding energy. It's that between two peaks of one sample, with one Fermi level, in the limit of few defects. A defect that moves the Fermi level also moves all the peaks together, which isn't counted. A charged defect's own potential is counted, with no screening by free carriers or by a nearby defect of the other sign. The initial-state part is from the Kohn–Sham core level in the ground state, and the screening part is the rest, which is negative where the electrons screen the hole better than at the reference. The final state is the one that an SCF with a closed shell reached, and there are no satellites, widths or intensities. Few atoms lie beside a dilute defect, so a shift doesn't show that its peak could be seen. A small v is a vacancy.", "lab_check": "This method missed its lab check, whose mark was a mean miss of 25%. On 36 shifts of a host's atom with one or two known bonds changed, r²SCAN's mean miss was 0.63 eV, or 56% of the measured shifts' mean size (59% in HSE06 and 52% in PBEsol). Of the 34 that were measured at 0.3 eV or more, it gave 33 the right sign and 1 almost no shift, but it gave the smaller shift of Si–H in silicon the wrong sign. All are lines of O, C, Si, Ge or As, so no metal's line was checked, and none was measured at a lone defect in a bulk crystal. They are of the same bond at a surface, at an interface or in a film, where its strain, screening and charge differ. Our shift was too large in 13 of the 14 where our defect was charged (mostly O–H), and too small in 15 of the 22 where it was neutral. On 6 shifts between two forms of a guest, mostly in heavily doped or implanted samples, r²SCAN's mean miss was 2.55 eV (89%), with every sign right. Most of that miss is from two shifts in SiO₂ between forms of opposite charge, which it made about 2.5 times too large.", "known_error": "In our tests in r²SCAN, a cell about twice as large moved 35 shifts at 16 charged defects by a mean 0.02 eV (1.5% of their mean size) and at most 0.08, and 12 shifts at 6 neutral ones by a mean 0.04 eV (6%) and at most 0.15, at a deep defect in silicon. A cutoff of 600 eV with harder PAW files for the light elements moved 20 shifts by a mean 0.01 eV (0.7%). Like atoms' core levels in the perfect cells differ by up to 0.04 eV, and mostly by under 0.01, so a shift of under 0.1 eV means little. Searching 61 defects again, with three times the random moves, found a lower state at 7 of their 183 stable charges (4%).", "lines": [{"line": "N 1s", "atom": "N1", "which": "the defect's own N", "neighbours_in_r²SCAN": "1 Ti at 1.94 Å and 3 Zr at 2.17 to 2.29 Å", "Bader_charge_in_r²SCAN_e": -1.58, "against": "the line of N_O(-1) in the same crystal", "shift_eV": {"r²SCAN": 0.16, "HSE06": 0.18, "PBEsol": 0.15}, "agreement_between_methods": "The three methods agree on the sign. They span 0.03 eV, or 18% of their mean size.", "parts_in_r²SCAN_eV": {"initial_state": 0.32, "screening": -0.16}, "alignment_and_images_included_in_r²SCAN_eV": -0.06, "reference_sites_in_r²SCAN": [{"neighbours": "4 Zr at 2.11 to 2.19 Å and 4 O at 2.59 to 2.72 Å", "Bader_charge_e": -1.68}]}, {"line": "Ti 2p", "atom": "Ti2", "which": "the defect's own Ti", "neighbours_in_r²SCAN": "1 N at 1.94 Å and 6 O at 1.96 to 2.39 Å", "Bader_charge_in_r²SCAN_e": 2.25, "against": "the line of Ti_Zr(0) in the same crystal", "shift_eV": {"r²SCAN": -0.88, "HSE06": -0.97, "PBEsol": -0.82}, "agreement_between_methods": "The three methods agree on the sign. They span 0.15 eV, or 17% of their mean size.", "parts_in_r²SCAN_eV": {"initial_state": -0.76, "screening": -0.12}, "alignment_and_images_included_in_r²SCAN_eV": -0.15, "reference_sites_in_r²SCAN": [{"neighbours": "7 O at 1.88 to 2.33 Å", "Bader_charge_e": 2.31}]}, {"line": "Zr 3d", "atom": "Zr6", "which": "the Zr whose bonds the defect changes most, or one of several such, which is on or near a site of its own, 2.2 Å from the nearest part of the defect", "neighbours_in_r²SCAN": "6 O at 2.06 to 2.28 Å and 1 N at 2.17 Å", "Bader_charge_in_r²SCAN_e": 2.6, "against": "the line of Zr in the perfect crystal", "shift_eV": {"r²SCAN": -0.61, "HSE06": -0.65, "PBEsol": -0.57}, "agreement_between_methods": "The three methods agree on the sign. They span 0.08 eV, or 13% of their mean size.", "parts_in_r²SCAN_eV": {"initial_state": -0.46, "screening": -0.15}, "alignment_and_images_included_in_r²SCAN_eV": -0.2, "reference_sites_in_r²SCAN": [{"neighbours": "7 O at 2.05 to 2.27 Å", "Bader_charge_e": 2.66}]}], "structure_in_r²SCAN": {"shape": "One N lies on a 4-fold site of O, with 1 Ti at 1.94 Å, 3 Zr at 2.17 to 2.29 Å and 5 O at 2.62 to 2.81 Å. One Ti lies on a 7-fold site of Zr, with 1 N at 1.94 Å and 6 O at 1.96 to 2.39 Å. Those two atoms are 1.94 Å apart. The site of O that holds N is of kind 1 of 2, which has 4 Zr at 2.15 to 2.27 Å in the perfect crystal.", "largest_force_eV_per_Å": 0.03, "triplet_above_the_closed_shell_at_this_structure_and_k_point_eV": 3.35, "nearest_and_most_shifted_atoms": {"columns": "atom, x, y and z (Å from the defect's middle), Bader charge (e), and initial-state shift (eV; N 1s, O 1s, Ti 2p and Zr 3d) from its own site in the perfect crystal, or for one of the defect's own atoms from its reference", "rows": ["N1 -0.315 -0.653 -0.648 -1.58 +0.32", "Ti2 0.315 0.653 0.648 +2.25 -0.76", "O3 1.432 2.113 -0.023 -1.26 -0.07", "O4 1.952 -0.375 0.984 -1.25 -0.08", "O5 -1.229 1.776 1.622 -1.34 -0.28", "Zr6 -1.881 -1.832 0.284 +2.60 -0.46", "O7 1.048 1.366 2.587 -1.27 -0.29", "Zr8 -1.481 0.291 -2.305 +2.61 -0.46", "O9 -0.788 -0.838 1.951 -1.33 -0.25", "Zr10 0.695 -2.279 -1.903 +2.63 -0.25", "O11 -0.909 1.871 -0.999 -1.33 -0.42", "O12 -2.713 -1.204 -1.615 -1.30 -0.21", "O13 0.063 -0.842 -3.359 -1.36 -0.16", "O14 -0.849 -3.453 -0.935 -1.36 -0.15", "O15 2.466 -1.237 -1.641 -1.30 -0.15", "O16 1.501 -3.017 -0.022 -1.30 -0.16", "O17 -3.650 -3.011 -0.030 -1.30 -0.28"]}, "references": {"N_O(-1)": "One N lies on a 4-fold site of O, with 4 Zr at 2.11 to 2.19 Å and 4 O at 2.59 to 2.72 Å. The site of O that holds N is of kind 1 of 2, which has 4 Zr at 2.15 to 2.27 Å in the perfect crystal.", "Ti_Zr(0)": "One Ti lies on a 7-fold site of Zr, with 7 O at 1.88 to 2.33 Å."}, "primitive_cell_Å": ["5.1534 0.0000 -0.0098", "0.0000 5.2249 0.0000", "-0.8617 0.0000 5.2606"], "supercell_matrix": [[-1, -2, -1], [1, -2, 1], [-2, 1, 1]], "nearest_image_Å": 12.5}, "run_times": ["r²SCAN relaxation in VASP, with core levels and a triplet's single point, 3 runs (144 atoms): 720 to 963 s each on 16 vCPUs (AMD EPYC, Intel Xeon).", "r²SCAN relaxation of the perfect cell in VASP, with core levels and Bader charges (144 atoms): 405 s on 16 vCPUs (AMD EPYC).", "r²SCAN single point in VASP, and its Bader charges in critic2, 4 runs (144 atoms): 221 to 314 s each on 16 vCPUs (AMD EPYC).", "r²SCAN single points without a core hole and with each, in VASP, from a semilocal warm-up, 5 runs (144 atoms): 501 to 1,216 s each on 16 vCPUs (AMD EPYC, Intel Xeon).", "HSE06 single point without a core hole, in VASP, from a semilocal warm-up, 4 runs (144 atoms): 667 to 1,479 s each on 16 vCPUs (AMD EPYC, Intel Xeon).", "HSE06 single point with a core hole, in VASP, from a semilocal warm-up, 8 runs (144 atoms): 850 to 9,190 s each on 16 vCPUs (AMD EPYC, Intel Xeon).", "PBEsol single points without a core hole and with each, in VASP, from a semilocal warm-up, 5 runs (144 atoms): 239 to 580 s each on 16 vCPUs (AMD EPYC, Intel Xeon).", "PBEsol single point without a core hole, in VASP, from a semilocal warm-up (144 atoms): 140 s on 16 vCPUs (AMD EPYC)."]}